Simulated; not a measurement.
{"capacitor": "A film of wurtzite Al₀.₇₅Sc₀.₂₅N (0001), 8 cation planes thick, at the polar bulk's lattice, between Cu(111) electrodes", "model": "It's a periodic stack at 0 K, which starts as one domain with abrupt, coherent interfaces, though the search may move their outermost anions. One slab of the electrode joins the film's top to the next image's bottom, which shorts the capacitor. The cell's area is 35.9 Å², each plane has 4 of the film's cations, and the electrodes are strained onto it. The alloy is one ordered arrangement, with the same composition in every layer, and its rarer cations in zigzag chains of neighbours across the film, so its gap can differ from a random alloy's. Unless a change is named, the film starts stoichiometric, in whole bilayers. Polarisation is counted from the flat, layered form's, so it points to the metal-polar face.", "method": "Plane-wave PAW DFT in VASP 6.6.1 at 520 eV, with 4 irreducible k-points, Gaussian smearing of 0.15 eV and no spin. For each face the learned potential PET-MAD proposed structures, from a basin-hopping search of the registry and the outermost atoms' places, at one orientation of the electrode. Where it found several low ones, they were ranked by three DFT steps each, in a film of 6 cation planes whose middle was held as in the bulk. The whole stack's atoms and its third cell vector were then relaxed in r²SCAN+rVV10, with PET-MAD proposing the steps. Every other method is a single point on that structure. A barrier is the distance from the Fermi level to the film's band edge, extrapolated to its outermost cations along the straight line of the electrostatic potential at its middle's atoms, whose slope is the field. In a polar (001) fluorite that line is fitted with a tail from each face, which falls to 31% a plane, so its field is the one that the middle would have without the faces' distortions. r²SCAN+rVV10's edges are those of a crystal that repeats the film's middle, on a Γ-centred mesh and without spin–orbit coupling. Each other method's edges are those, moved by its difference from r²SCAN+rVV10 in the bulk. r²SCAN+rVV10, PBEsol, LDA and RPBE, whose gaps are too small, are each self-consistent in the whole stack. The values with HSE06's edges keep r²SCAN+rVV10's potential and Fermi level in the stack. The polarisation is the Berry phase of the crystal that repeats the middle, and the displacement field adds the electrons' response to the film's field, by PBEsol's optical permittivity. A layer's offset is null where it lacks a fifth or more of the bulk's anions. A contact is a pair within 1.2 times the sum of its covalent radii, and isn't a bond where anions lie between two metals.", "known_errors": "These ideal interfaces miss our marks against measured ones, which are rough, oxidised and full of defects. Our 52 barriers with HSE06's edges are a mean of 0.6 eV (28%) off, counting three that we couldn't calculate as wholly wrong, and their changes between electrodes 0.47 eV (94%), with 71% of signs right. In GaN the Fermi level always came out too near the valence band, by up to 1.2 eV. In our own tests, HSE06 in the whole stack differed from its edges alone by a mean of 0.15 eV, and by up to 0.7 (25%). An electrode twice as thick moved two stacks' barriers by up to 0.07 eV (3%), and Quantum ESPRESSO matched VASP's PBEsol barriers to a mean of 0.01 eV (under 1%). The barriers' changes on switching also miss our mark. Eight are a mean of 0.7 eV (130%) from measured ones, which is worse than guessing no change. SrRuO₃'s screening length on BaTiO₃ is 2.1 and 3.4 times two measured ones. An electrode twice as thick moved two stacks' changes by 0.05 eV (14 and 10%). Faces of nearly the same energy can have very different barriers, and the search can miss a lower one. Between HfO₂, Hf₀.₅Zr₀.₅O₂ and ZrO₂ on one electrode, beyond the usual shift between those films, 30% of the barriers differed by over 0.25 eV (14% of their mean), and the worst by 2.5 eV, which can reverse the change on switching. So such a difference may come from the face that was found, and not from the film or electrode.", "numerical_checks": "The relaxation took 4 DFT points, and left a largest force of 0.018 eV/Å. A single point with spin ended with no moment over 0.05 µB. A finer k-mesh moves PBEsol's barriers by up to 0.036 eV (1.0% of its gap), and the voltage across the film from 0.056 to 0.056 V (by 0%).", "the_film's_bulk": {"lattice": "stress-free", "atoms_in_its_cell": 16, "that_cell's_r²SCAN+rVV10_edges_A": [6.427, 6.459, 4.997], "angles_deg": [90.0, 90.0, 120.2], "gaps_eV": {"r²SCAN+rVV10": 4.12, "PBEsol": 3.58, "LDA": 3.53, "RPBE": 3.74, "TASK": 4.78, "HSE06": 5.05}, "the_polar_phase's_r²SCAN+rVV10_polarisation_across_the_film_uC_per_cm2": 117.3, "its_PBEsol_optical_permittivity": 5.38}, "the_electrodes": {"crystal": "fcc Cu", "face": "Cu(111)", "r²SCAN+rVV10_bulk_a_b_c_A": [3.569, 3.569, 3.569], "principal_strains_to_fit_the_film_percent": [-3.3, -3.9], "atomic_planes": 5, "atoms_in_its_first_plane": {"Cu": 7}}, "on_switching": {"about": "The downward state is the upward one inverted. Each polarity has its own lowest interfaces, so these include any change in their bonding or registry, which a real electrode may not follow. The effective screening length is ε₀ times the barrier's change over the displacement field's, and is negative where that bonding outweighs the imperfect screening.", "either_electrode": {"electron_barrier_with_the_polarisation_pointing_away_less_towards_it_eV": {"r²SCAN+rVV10": -0.08, "PBEsol": -0.06, "LDA": -0.02, "RPBE": -0.07, "the_methods_agree_in_sign": "too close to tell", "PBEsol_on_a_finer_k-mesh": -0.06}, "r²SCAN+rVV10_effective_screening_length_A": -0.003}}, "polarised_upwards": {"outcome": "It stays polar, with 100% of the bulk's polarisation across its middle.", "between_the_outermost_cation_planes_A": 17.55, "barriers_at_the_bottom_and_top_eV": {"HSE06's edges on r²SCAN+rVV10's line-up": {"for_electrons": [2.46, 2.53], "for_holes": [2.57, 2.5]}, "r²SCAN+rVV10": {"for_electrons": [2.12, 2.2], "for_holes": [1.98, 1.91]}, "PBEsol": {"for_electrons": [1.8, 1.86], "for_holes": [1.76, 1.71]}, "LDA": {"for_electrons": [1.77, 1.8], "for_holes": [1.74, 1.72]}, "RPBE": {"for_electrons": [1.9, 1.97], "for_holes": [1.82, 1.75]}, "PBEsol_on_a_finer_k-mesh": {"for_electrons": [1.77, 1.82], "for_holes": [1.8, 1.74]}}, "upward_field_in_the_film_MV_per_cm": {"r²SCAN+rVV10": 0.4, "PBEsol": 0.3, "LDA": 0.1, "RPBE": 0.4}, "r²SCAN+rVV10_in_the_middle": {"upward_polarisation_of_its_structure_at_no_field_uC_per_cm2": 117.2, "upward_displacement_field_uC_per_cm2": 117.4, "strain_across_the_film_percent": 0.1}, "r²SCAN+rVV10_cation_planes_from_the_bottom": {"height_A": [0.0, 2.5, 5.0, 7.5, 10.0, 12.5, 14.99, 17.55], "cations'_offset_above_their_layer's_anions_A": [0.55, 0.55, 0.55, 0.55, 0.55, 0.55, 0.55, 0.6], "that_offset_in_the_bulk_A": [0.55, 0.55, 0.55, 0.55, 0.55, 0.55, 0.55, 0.55], "states_at_the_Fermi_level_per_eV_and_cation": [0.0089, 0.002, 0.00017, 4.5e-05, 0.00015, 0.00067, 0.0076, 0.034], "cations'_mean_Bader_charge_e": [2.26, 2.27, 2.27, 2.27, 2.27, 2.27, 2.27, 2.17]}, "r²SCAN+rVV10_interfaces": {"bottom": {"outermost_cations_to_the_electrode's_first_plane_A": 2.49, "that_plane's_buckling_A": 0.32, "outermost_non-metals'_heights_beyond_those_cations_A": {"N": [0.31, 0.54, 0.66, 0.67]}, "contacts_from_the_film_to_the_electrode": [{"pair": "N–Cu", "per_nm2": 19.5, "shortest_and_mean_A": [2.07, 2.19]}, {"pair": "Al–Cu", "per_nm2": 13.9, "shortest_and_mean_A": [2.7, 2.75]}, {"pair": "Sc–Cu", "per_nm2": 11.1, "shortest_and_mean_A": [2.75, 3.03]}], "Bader_charge_of_the_electrode's_nearer_half_e_per_nm2": 2.8, "outermost_non-metals'_mean_Bader_charges_e": {"N": -2.0}, "search": "PET-MAD relaxed 192 structures, and DFT tried 4. In J/m² over the chosen one they had 0.00, 0.23, 0.24, 0.25 in r²SCAN+rVV10, roughly, and 0.00, 0.21, 0.25, 0.27 on PET-MAD."}, "top": {"outermost_cations_to_the_electrode's_first_plane_A": 2.4, "that_plane's_buckling_A": 0.36, "outermost_non-metals'_heights_beyond_those_cations_A": {"N": [-0.64, -0.63, -0.63, -0.5]}, "contacts_from_the_film_to_the_electrode": [{"pair": "Sc–Cu", "per_nm2": 19.5, "shortest_and_mean_A": [2.6, 3.21]}, {"pair": "Al–Cu", "per_nm2": 16.7, "shortest_and_mean_A": [2.64, 2.68]}], "Bader_charge_of_the_electrode's_nearer_half_e_per_nm2": -4.72, "outermost_non-metals'_mean_Bader_charges_e": {"N": -2.25}, "search": "Of 192 structures relaxed on PET-MAD, no other was distinct and low enough to try in DFT."}}, "r²SCAN+rVV10_structure": {"formula": "Sc8N32Al24Cu35", "cell_A": [[6.427, 0.0, 0.0], [-3.246, 5.584, 0.0], [0.196, 3.398, 30.923]], "only_these_atoms_are_printed": "those from 0.7 Å inside the outermost cations' planes to 3.7 Å outside", "atoms_x_y_z_A": "Cu 0.01 5.16 -2.68; Cu 5.50 0.46 -2.56; Cu 1.91 3.59 -2.55; Cu -2.31 4.36 -2.50; Cu -0.36 2.86 -2.45; Cu 3.71 1.96 -2.37; Cu 1.42 1.13 -2.36; N 3.20 3.57 -0.67; N 4.70 0.98 -0.66; N -0.02 3.70 -0.54; N 1.67 0.96 -0.31; Al 4.80 2.77 -0.01; Sc 3.13 5.53 0.00; Al -0.02 5.55 0.00; Al 1.59 2.79 0.01; N 0.08 5.52 16.91; N -1.60 2.79 16.92; N 1.62 2.89 16.92; N 3.12 5.53 17.05; Al 0.01 3.72 17.49; Al 4.82 0.93 17.53; Al 3.22 3.71 17.54; Sc 1.65 0.93 17.64; Cu 5.82 0.13 19.87; Cu 0.26 4.91 19.89; Cu 3.95 1.70 19.90; Cu 2.11 3.30 19.91; Cu -0.17 2.52 19.92; Cu -2.03 4.11 19.93; Cu 1.67 0.92 20.24"}}, "run_times": ["r²SCAN+rVV10 relaxation of the film's bulk crystal in VASP (16 atoms): 2,029 s on 32 vCPUs (AMD EPYC).", "r²SCAN+rVV10, PBEsol, LDA, RPBE, TASK band edges of the film's bulk crystal in VASP (16 atoms): 119 s on 32 vCPUs (AMD EPYC).", "HSE06 band edges of the film's bulk crystal in VASP (16 atoms): 1,373 s on 32 vCPUs (AMD EPYC).", "r²SCAN+rVV10 Berry phases and PBEsol optical permittivity of the film's bulk crystal in VASP (16 atoms): 1,141 s on 32 vCPUs (AMD EPYC).", "r²SCAN+rVV10 relaxation of an electrode's bulk crystal in VASP (4 atoms): 247 s on 16 vCPUs (AMD EPYC).", "search for an interface's structure with the learned potential PET-MAD, 2 runs (67 atoms): 330 to 366 s each on 32 vCPUs (AMD EPYC, Intel Xeon).", "first relaxation of a capacitor with the learned potential PET-MAD, 5 runs (83 to 99 atoms): 11 to 21 s each on 8 vCPUs (AMD EPYC, Intel Xeon).", "r²SCAN+rVV10 relaxation of a capacitor in VASP, with steps from PET-MAD, 5 runs (83 to 99 atoms): 1,399 to 1,739 s each on 32 vCPUs (AMD EPYC, Intel Xeon).", "r²SCAN+rVV10 single point of a capacitor in VASP, with Bader charges by critic2 (99 atoms): 738 s on 32 vCPUs (AMD EPYC).", "PBEsol, LDA, RPBE single points of a capacitor in VASP (99 atoms): 607 s on 32 vCPUs (AMD EPYC).", "PBEsol single point of a capacitor in VASP (99 atoms): 496 s on 32 vCPUs (AMD EPYC).", "r²SCAN+rVV10 single point of a capacitor with spin in VASP (99 atoms): 1,243 s on 32 vCPUs (Intel Xeon).", "single points of a capacitor in VASP, with no result: 1,381 s on 32 vCPUs (AMD EPYC).", "r²SCAN+rVV10 band edges and Berry phase of a crystal that repeats the film's middle in VASP (16 atoms): 119 s on 32 vCPUs (AMD EPYC)."]}